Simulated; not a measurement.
{"formula": "ThOTe", "space_group": "P4/nmm", "property": "the gap in a hybrid whose exact exchange follows the crystal's screening at every distance", "method": {"name": "a range-separated dielectric-dependent hybrid, starting from the crystal as relaxed in r²SCAN", "program": "dft", "run_in": "DD-RSH-CAM with spin–orbit coupling", "in_general": "DD-RSH-CAM (Chen et al., 2018, Phys. Rev. Materials 2, 073803) has full exact exchange at short range, and at long range a share 1/ε∞, by r²SCAN. Elements beyond Ni bring spin–orbit coupling, except beside some lanthanides. Zero-point motion is omitted. On 37 semiconductors without O or Cu, at measured cells, its mean error was 0.16 eV, and plain HSE06's 0.22. Many oxides' gaps are 0.5 to 1 eV too wide. The DFT code gives the permittivity, the screening and the levels. Our own scripts fit the range, and find the band edges, taking levels between the k-mesh's points from a like hybrid of shorter range.", "caveats": ["Where a band edge is made of f levels, DD-RSH-CAM's gap can be far too wide. In our tests of CeO₂ and ThO₂, whose f shells are empty, it is 5.0 and 7.3 eV, where HSE06 gives 3.6 and 6.1."]}, "notes": ["The DFT code calculated the crystal as relaxed in r²SCAN, with no atom moved, and made its orbitals self-consistent in the dielectric-dependent hybrid DD-RSH-CAM. Here its share of exact exchange falls from 100% at short range to 12.3% at long range, and the rest is PBE's. The share is half way down when two electrons are 0.37 Å apart.", "Where a band edge is made of f levels, DD-RSH-CAM's gap can be far too wide. In our tests of CeO₂ and ThO₂, whose f shells are empty, it is 5.0 and 7.3 eV, where HSE06 gives 3.6 and 6.1."], "values": {"band_gap_by_DD-RSH-CAM_in_eV": 1.22, "excess_of_the_least_direct_gap_over_the_band_gap_by_DD-RSH-CAM_in_eV": 0, "electronic_permittivity_by_r²SCAN": 8.15, "inverse_range_of_the_screening_in_Å⁻¹": 1.29}, "structure": {"origin_choice": 2, "cell": {"a": 4.041, "c": 8.969}, "sites": [["Th", "2c", 0.25, 0.25, 0.1466], ["O", "2a", 0.75, 0.25, 0], ["Te", "2c", 0.25, 0.25, 0.6724]], "relaxed_in": "r²SCAN", "starting_structure": "a measured one from the Crystallography Open Database"}, "notes_on_the_results": {"notes": ["The share at long range is the inverse of the electronic permittivity, which by perturbation theory in r²SCAN is 8.15, the mean of the principal values 6.60, 8.93 and 8.93.", "The inverse range, μ = 1.29 Å⁻¹, is fitted to the screening, as calculated at 600 wavevectors in the random-phase approximation on r²SCAN's bands.", "Band gap in DD-RSH-CAM, with spin–orbit coupling: 1.22 eV, direct, at Γ. Without the coupling the band gap is 1.57 eV."]}, "run_times": {"this_calculation": ["r²SCAN DFPT permittivity and Born charges with their ground state (6 atoms, 144 k-points, 486-point k-mesh for the density and further k-points of its own for the field's response): 1.7 min on 4 vCPUs (AMD EPYC).", "RPA@r²SCAN dielectric matrix at one q-point with its ground state (6 atoms, 4 k-points, 1,314 empty bands, 150 eV screening cutoff): 11 s on 16 vCPUs (AMD EPYC).", "DD-RSH-CAM single point (6 atoms, 147 k-points): 57 s on 16 vCPUs (Intel Xeon).", "DD-RSH-CAM's screened stand-in single point with band energies (6 atoms, 147 k-points, bands at 1 k-point): 74 s on 16 vCPUs (Intel Xeon).", "DD-RSH-CAM+SOC single point (6 atoms, 147 k-points): 4.1 min on 16 vCPUs (AMD EPYC).", "Together these used 1.8 vCPU-hours."]}}